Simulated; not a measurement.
{"formula": "CsFeSbCl6", "space_group": "C2", "property": "refractive index and optical absorption", "method": {"name": "r²SCAN+U+rVV10 by independent particles, moved to HSE06's gap, without excitons, local fields, phonons or spin–orbit coupling", "program": "dft", "known_error": "We have no test on magnets, and in our tests on 54 other crystals with direct gaps over 1.2 eV, it missed the refractive index measured below the gap by 3% on average."}, "notes": ["In a magnet one shift for all transitions is crude, and those within an ion's own shell, which colour many such crystals, are missing. If p, d or f levels of Sb form a band edge, spin–orbit coupling mixes them, which can brighten a weak or forbidden transition, though not one that parity forbids, and can shrink the spread between polarisations.", "The onsets share the error of HSE06's gap. In our tests on 44 magnetic insulators of 3d metals, HSE06 missed the measured gap, mostly an edge of absorption, by 0.7 eV on average, and was usually too wide.", "Coordinates of k are in the reciprocal axes of the conventional cell.", "The remaining notes are on the crystal's structure and ground state.", "In our tests on five chlorides and bromides, the gap in r²SCAN with a U was up to 1.5 eV too narrow.", "r²SCAN+U+rVV10 can choose the wrong magnetic order, or give one to a crystal that really has none.", "With a U, an order of the d orbitals can distort a crystal far more than it really does."], "caution": "The crystal's structure or ground state is in some doubt; see the notes after the results.", "values": {"refractive_index_at_long_wavelengths": 1.83, "electronic_permittivity": 3.35, "refractive_index_at_589_nm": 1.89, "refractive_index_at_589_nm_by_polarisation": {"nearly perpendicular to the ab plane": 1.86, "at 4° from a": 1.9, "along b": 1.91}, "birefringence_at_long_wavelengths": 0.042, "birefringence_at_589_nm": 0.052, "abbe_number": 18, "onset_of_direct_absorption_at_1_per_μm_eV": 3.7, "onset_above_band_gap_eV": 0.14, "onset_of_direct_absorption_at_10_per_μm_eV": 4.42, "direct_absorption_at_589_nm_per_μm": 0, "efficiency_of_an_ideal_solar_cell_0.5_μm_thick_by_direct_absorption_percent": 0.5}, "structure": {"cell": {"a": 6.624, "b": 11.685, "c": 7.683, "beta": 90.32}, "sites": [["Cs", "2a", 0, 0, 0], ["Fe", "2b", 0, 0.3339, 0.5], ["Sb", "2b", 0, 0.6662, 0.5], ["Cl", "4c", 0.126, 0.4873, 0.3065], ["Cl", "4c", 0.1647, 0.1889, 0.311], ["Cl", "4c", 0.1891, 0.8173, 0.309]], "relaxed_in": "r²SCAN+U+rVV10 (U = 2.5 eV on Fe)", "starting_structure": "a calculated one from the Alexandria database"}, "ground_state": {"method": "r²SCAN+U+rVV10", "program": "dft", "energy_above_hull_meV_per_atom": 66, "magnetic_order": "ferromagnetic", "kind_of_order_is_decided_in_this_method": false}, "notes_on_the_results": {"notes": ["Every transition is moved up by 0.71 eV, which makes the least direct gap 3.70 eV, as in HSE06. The band gap in HSE06 is 3.56 eV, and without phonons nothing is absorbed between the two.", "The transition across r²SCAN+U+rVV10's least direct gap, at the zone-boundary point k = (0, 0, 0.5), is weak: its Kane energy 2|p|²/m is 0.09 eV, as a mean over polarisations. The first transition at that point whose mean Kane energy is 1 eV or more lies 0.74 eV higher.", "Some polarisation reaches 1 per μm at 3.70 eV, and at 4.06 eV all of them do, a spread of 0.36 eV. The first polarisation lies along b and the last along b, 0° apart.", "Up to 11 eV, the mean ε₂, smoothed by 0.1 eV, has peaks of 4.6 at 4.9 eV and 5.0 at 6.9 eV.", "The remaining notes are on the crystal's structure and ground state.", "The crystal's relaxation began in space group P312 with 9 atoms in the primitive cell, and didn't keep that symmetry.", "The magnetic order is undecided, since the lowest states are too close to rank with confidence."]}, "run_times": {"this_property": ["HSE06 single point with band energies (9 atoms, 24 k-points, bands at 2 k-points, spin-polarised): 69 s on 16 vCPUs (Intel Xeon).", "r²SCAN+U+rVV10 single point with independent-particle optics (9 atoms, 144 k-points, 72-point k-mesh for the optics, 100 bands, k·p interpolation between the k-points, spin-polarised): 65 s on 16 vCPUs (Intel Xeon).", "r²SCAN+U+rVV10 single point with independent-particle optics (9 atoms, 144 k-points, 1 k-point for the optics, 27 empty bands, spin-polarised): 85 s on 16 vCPUs (Intel Xeon).", "Together these used 58 vCPU-minutes."]}}